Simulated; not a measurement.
{"formula": "YbPdP", "space_group": "I4_1md", "property": "relaxed structure and formation energy", "method": {"name": "r²SCAN", "program": "our DFT code", "known_error": "On compounds other than oxides and halides in our tests, it missed measured formation enthalpies by 0.06 eV per atom and volumes by 1.6% on average. Its competing phases and elements may have used any of our builds. Put on one zero, their energies agreed within 0.13 meV per atom in nine of ten, but about one magnetic run in fifty ended in another state."}, "notes": ["A learned potential took the relaxation's first steps, and DFT finished it. No distortion of lower symmetry was looked for, except any that an order of spins or orbitals brings, so the crystal may be unstable against one.", "The hull is built from a list of measured and predicted phases of these elements, in the same method. Most of those were relaxed by a learned potential and then loosely by DFT, which in a few left the potential's cell as it was.", "In our tests the cohesive energies of 22 transition metals missed by 0.4 eV per atom on average, and a compound carries its elements' errors in proportion.", "The formation energy is relative to fcc Yb, fcc Pd (ferromagnetic in r²SCAN, unlike the real metal; the moments lower that metal by about 10 meV per Pd atom) and black P (measured enthalpies usually start from red P or else from white P, which lies higher).", "r²SCAN binds trivalent Yb too weakly, by about 0.6 eV for each Yb atom beyond its usual error, and divalent YbCl₂ by 0.4, in our tests against measurement."], "caution": "Some of these results are doubtful; see the notes after them.", "structure": {"cell": {"a": 3.978, "c": 14.476}, "sites": [["Yb", "4a", 0, 0, 0], ["Pd", "4a", 0, 0, 0.4154], ["P", "4a", 0, 0, 0.5791]], "relaxed_in": "r²SCAN", "before_relaxation": {"source": "a calculated one from the Open Quantum Materials Database", "space_group": "I4_1md", "cell": {"a": 4.032, "c": 14.404}, "sites": [["Yb", "4a", 0, 0, 0], ["Pd", "4a", 0, 0, 0.4168], ["P", "4a", 0, 0, 0.581]]}}, "values": {"formation_energy_eV_per_atom": -1.222, "energy_above_hull_meV_per_atom": 20, "cohesive_energy_eV_per_atom": 4.39, "band_gap_eV": 0.0, "states_at_fermi_level_per_eV_per_atom": 1.14, "unenhanced_sommerfeld_coefficient_mJ_per_K2_per_mol_of_atoms": 2.7, "density_g_per_cm3": 9.0, "volume_Å3_per_atom": 19.08, "magnetic_order": "antiferromagnetic", "kind_of_order_is_decided_in_this_method": false, "net_moment_μB_per_formula_unit": 0.0, "formation_energy_with_spin_orbit_eV_per_atom": -1.236, "band_gap_with_spin_orbit_eV": 0.0, "states_at_fermi_level_with_spin_orbit_per_eV_per_atom": null, "dimensions_of_bonding": 3, "is_polar": true, "nearest_neighbours_Å": {"Pd–P": 2.35, "Yb–P": 3.04}, "neighbours": {"Yb": "6 P (4 at 3.04 and 2 at 3.17 Å) and 6 Pd (4 at 3.07 and 2 at 3.11 Å) [YbP₆ trigonal prism]", "Pd": "3 P (2 at 2.35 and 1 at 2.37 Å) and 6 Yb (4 at 3.07 and 2 at 3.11 Å) [PdP₃ trigonal plane]", "P": "3 Pd (2 at 2.35 and 1 at 2.37 Å) and 6 Yb (4 at 3.04 and 2 at 3.17 Å)"}, "shortest_distances_of_other_pairs_Å": {"Yb–Yb": 3.98, "Pd–Pd": 3.98}, "lowest_mixture_of_other_formulas": [{"formula": "Yb5Pd6P6", "space_group": "Pmma", "share_of_atoms": 0.687, "formation_energy_eV_per_atom": -1.164, "structure_is_by_analogy": true}, {"formula": "Yb4P3", "space_group": "I-43d", "share_of_atoms": 0.177, "formation_energy_eV_per_atom": -1.527, "structure_is_by_analogy": true}, {"formula": "Yb2Pd6P", "space_group": "R-3m", "share_of_atoms": 0.136, "formation_energy_eV_per_atom": -0.864, "structure_is_by_analogy": true}], "energy_above_that_mixture_meV_per_atom": -35}, "notes_on_the_results": {"notes": ["The values with spin–orbit coupling rest on a further run, with no atom moved and the spins started along c. All the others leave it out. In our tests on six compounds, our DFT code and VASP differed by 0.01 eV per atom on average in the coupling's effect on the formation energy. The states vary steeply with energy near the Fermi level, so their average can be far from the density at that level itself.", "The states at the Fermi level are averaged over about 0.1 eV. Its bands overlap so little that this average may be what gives it most of them, so they and the Sommerfeld coefficient are only rough.", "Through its 6 P, Yb shares faces with 2 Yb, edges with 6 Yb and 6 Pd, and corners with 12 Yb (Yb–P–Yb 135 to 136°) and 6 Pd. Through its 3 P, Pd shares edges with 6 Yb, and corners with 6 Yb and 6 Pd (Pd–P–Pd 116 to 122°).", "The crystal lies 20 meV per atom above another structure of this formula, one built by analogy with a form of GdPdP, in space group P6_3/mmc. That structure has a formation energy of −1.242 eV per atom and 18.9 Å³ per atom, and is listed with 6 atoms in its primitive cell. On its own mesh of k-points, that structure's gap is zero in r²SCAN (a full calculation may find another magnetic order, and a gap that differs by about 1 eV).", "The magnetic order is undecided, since the lowest states are too close to rank with confidence. Only some starts reach its moments, and DFT often gives such a metal moments that the real one lacks, so this one's may not be real.", "It has no gap, as the valence and conduction bands overlap, by at least 0.19 eV. r²SCAN puts ytterbium's filled 4f states too high, which often closes a gap.", "Spin–orbit coupling takes its largest spin moment from 0.28 to 0.14 μB.", "Its moment on Yb probably comes from its 4f states lying too high, since divalent Yb has none."]}, "run_times": {"relaxation_and_ground_state": ["The learned potential PET-MAD, first guess at the structure, which DFT may not use (6 atoms): 16 s on 4 vCPUs (AMD EPYC).", "Our DFT code, r²SCAN single point, 10 runs (6 atoms): from 9 s (392 k-points, light settings) to 50 s (800 k-points, spin-polarised) on 4 vCPUs (Intel Xeon), summing to 3.5 min.", "Our DFT code, r²SCAN single point, 5 runs (spin-polarised): from 23 s (12 atoms, 196 k-points, light settings) to 3.2 min (24 atoms, 200 k-points) on 16 vCPUs, summing to 6.3 min.", "Our DFT code, r²SCAN relaxation (6 atoms, 400 k-points, 6 steps): 18 s on 4 vCPUs (Intel Xeon).", "Our DFT code, r²SCAN relaxation, 3 runs (spin-polarised, 4 steps): from 17 s (6 atoms, 800 k-points) to 5.2 min (24 atoms, 200 k-points) on 16 vCPUs, summing to 5.9 min.", "Our DFT code, r²SCAN single point with band energies (24 atoms, 200 k-points, bands at 168 k-points, spin-polarised): 7.7 min on 16 vCPUs (Intel Xeon).", "Our DFT code, r²SCAN single point with density of states (24 atoms, 45 k-points, 360-point k-mesh for the density of states, spin-polarised): 2.2 min on 16 vCPUs (Intel Xeon).", "Our DFT code, r²SCAN+SOC single point with density of states (24 atoms, 45 k-points, 360-point k-mesh for the density of states): 5.0 min on 16 vCPUs (Intel Xeon).", "Together these used 7.5 vCPU-hours."]}}